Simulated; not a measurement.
{"formula": "Hf3Cu4Sn2", "space_group": "P-62m", "property": "Mössbauer parameters", "of": {"nucleus": "119Sn"}, "method": {"name": "r²SCAN", "program": "dft", "known_error": "In our tests its isomer shifts missed 27 measured ones by 0.12 mm/s on average, and its splittings were typically a quarter off, and too large for tin(II)."}, "notes": ["The parameters are for atoms at rest. Velocities are for the γ ray of 23.87 keV. The splitting has the sign of eQVzz, for the excited level's tabulated quadrupole moment Q of −132 mb (Stone, IAEA, INDC(NDS)-0833, 2021).", "The isomer shift is against CaSnO₃ or SnO₂, from the density at the nucleus by a straight line that is fitted to the measured shifts of 27 sites. How well it ranks similar crystals hasn't been tested.", "Spin–orbit coupling is left out, which can move the gradients at and beside Hf and Sn. In our tests it moved some heavy elements' by next to nothing, and Bi's in Bi₂Se₃ by over half."], "values": {"sites": {"Sn": {"isomer_shift_mm_per_s": 1.61, "quadrupole_splitting_mm_per_s": 0.6, "Vzz_1e21_V_per_m2": -7.23, "asymmetry": 0, "Vzz_axis": "along c"}}}, "structure": {"cell": {"a": 6.53, "c": 4.202}, "sites": [["Hf", "3f", 0.3963, 0, 0], ["Cu", "1a", 0, 0, 0], ["Cu", "3g", 0.7755, 0, 0.5], ["Sn", "2d", "1/3", "2/3", 0.5]], "relaxed_in": "r²SCAN", "starting_structure": "a calculated one from the Alexandria database"}, "ground_state": {"method": "r²SCAN", "program": "dft", "energy_above_hull_meV_per_atom": 62, "magnetic_order": "none"}, "notes_on_the_results": {"notes": ["By Löwdin's projections, Sn's valence shell holds 1.30 s and 3.36 p electrons, of which the p orbital along the axis of Vzz holds 1.14 electrons, and the two across it 1.11 each on average. These counts move charge from anions to cations, so they compare only between sites with like neighbours, and to about 0.03 electron. In our tests an imbalance of under 0.2 electron followed the gradient poorly. In a few test crystals an s electron was worth about +3.6 mm/s of shift, and a p electron −0.4."]}, "run_times": {"this_property": ["r²SCAN single point with electric field gradients (9 atoms, 3,380 k-points): 42 s on 16 vCPUs (Intel Xeon).", "r²SCAN single point with electric field gradients (9 atoms, 1,500 k-points): 38 s on 4 vCPUs (AMD EPYC).", "r²SCAN single point (9 atoms, 768 k-points): 42 s on 4 vCPUs (Intel Xeon).", "Together these used 17 vCPU-minutes."]}}